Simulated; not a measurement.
{"formula": "La3BeInS7", "space_group": "P6_3", "property": "refractive index and optical absorption", "method": {"name": "r²SCAN by independent particles, moved to HSE06's gap, without excitons, local fields, phonons or spin–orbit coupling", "program": "dft", "known_error": "In our tests on 54 crystals with direct gaps over 1.2 eV, it missed the refractive index measured below the gap by 3% on average, while Abbe numbers were about a quarter too high, and absorption near the edge was often only half the measured."}, "notes": ["r²SCAN misplaces the f levels of La, so the transitions from or to them are unreliable.", "The onsets share the error of HSE06's gap. In our tests on 150 semiconductors to which it gave 1 to 4 eV, HSE06 missed the measured gap by 0.3 eV on average, and was up to about 1 eV too narrow in ionic ones.", "Coordinates of k are in the reciprocal axes of the conventional cell.", "The remaining notes are on the crystal's structure and ground state.", "The gap in r²SCAN is typically 20 to 30% too narrow, by our tests."], "values": {"refractive_index_at_long_wavelengths": 2.52, "electronic_permittivity": 6.34, "refractive_index_at_589_nm": 2.68, "refractive_index_at_589_nm_by_polarisation": {"across c": 2.69, "along c": 2.67}, "birefringence_at_long_wavelengths": 0.008, "birefringence_at_589_nm": 0.017, "abbe_number": null, "onset_of_direct_absorption_at_1_per_μm_eV": 2.71, "onset_above_band_gap_eV": 0.13, "onset_of_direct_absorption_at_10_per_μm_eV": 3.71, "direct_absorption_at_589_nm_per_μm": 0, "efficiency_of_an_ideal_solar_cell_0.5_μm_thick_by_direct_absorption_percent": 8.0}, "structure": {"cell": {"a": 10.202, "c": 6.213}, "sites": [["La", "6c", 0.1416, 0.3947, 0], ["Be", "2b", "1/3", "2/3", 0.4124], ["In", "2a", 0, 0, 0.2943], ["S", "2b", "1/3", "2/3", 0.759], ["S", "6c", 0.0871, 0.2364, 0.5525], ["S", "6c", 0.1133, 0.5916, 0.282]], "relaxed_in": "r²SCAN", "starting_structure": "a calculated one from the Materials Project"}, "ground_state": {"method": "r²SCAN", "program": "dft", "energy_above_hull_meV_per_atom": 76, "magnetic_order": "none"}, "notes_on_the_results": {"notes": ["Every transition is moved up by 0.53 eV, which makes the least direct gap 2.66 eV, as in HSE06. The band gap in HSE06 is 2.58 eV, and without phonons nothing is absorbed between the two.", "The transition across r²SCAN's least direct gap, at a point near k = (0, 0, 0.14), is forbidden or nearly so: its Kane energy 2|p|²/m is under 0.01 eV. The first transition at that point whose mean Kane energy is 1 eV or more lies 0.85 eV higher.", "Some polarisation reaches 1 per μm at 2.70 eV, and at 2.83 eV all of them do, a spread of 0.14 eV. By axis, it is first reached at 2.70 eV across c and 2.83 eV along c.", "Up to 10 eV, the mean ε₂, smoothed, has peaks of 8.7 at 4.9 eV and 10 at 6.3 eV.", "The mean index rises by 0.1616 from 656 to 486 nm, for an Abbe number of 10.4, which doesn't count, since the crystal absorbs at or near those wavelengths.", "Sunlight (AM1.5G) offers 5.3 mA/cm² above the band gap of 2.58 eV, of which a film 500 nm thick on a mirror, with no reflection at its front, absorbs 3.8 by direct transitions. With only the radiative loss of a perfect absorber with that gap, a film's efficiency would be 8.0%."]}, "run_times": {"this_property": ["HSE06 single point with band energies (24 atoms, 36 k-points, bands at 4 k-points): 51 s on 32 vCPUs (AMD EPYC).", "r²SCAN single point with independent-particle optics, 2 runs (24 atoms, 45 k-points): 55 s (1 k-point for the optics, 113 empty bands) and 21 min (176 empty bands) on 4 vCPUs (AMD EPYC).", "Together these used 1.9 vCPU-hours."]}}